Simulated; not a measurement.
{"series": "Binding of C₂H₇NO, to give Zn(II) with n × ethanolamine, at a net charge of +2", "what_changes": "the number of ligands, n", "about": "These values are gathered from the members' own records, and the series may have further members that aren't given here. A pair of members is compared in the methods that have both. The methods disagree on it if two put it in opposite orders, each by more than any stated margin, and it's otherwise too close to tell if one is within that margin. Signs are counted likewise. A percentage is null where the mean size is within the margin. Agreement between methods doesn't show that they're right.", "quantities": [{"quantity": "log₁₀ K of binding, with 12 outer waters", "methods_and_checks": ["Single points in def2-TZVPD and SMD water, with any CCSD(T) in a local approximation (DLPNO) and near its basis limit, on B3LYP-D4's structures and vibrations of the lowest forms that a learned potential proposed, at 25 °C. Any CCSD(T) has ωB97M-V's outer waters. All methods share their arrangements, which scatter by about 6 kJ/mol a solute, so small differences between members may be chance. Against 553 binding constants that were measured, or follow from measured constants, ωB97M-V's values with 12 outer waters were 2.5 powers of ten off on average (50% of their mean size), with a mean error of +1.8. The other methods' average misses were: PBE0-D3(BJ) 3.3, r²SCAN-D4 2.9, CCSD(T) 2.5 (on 131). Between like-charged cases that differ only in the ion or the ligand, the 2741 changes were off by 67% of their measured mean size, and 92% of the 1754 of a power of ten or more had the right sign. Within one oxidation state, the 2708 changes were off by 67% of their measured mean size, and 92% of the 1736 of a power of ten or more had the right sign. The check of ωB97M-V, whose marks were 2 powers of ten, 50% and 85%, was missed."], "members": [{"member": "n = 1", "note": "[Zn(H₂O)₆]²⁺ + C₂H₇NO ⇌ [Zn(C₂H₇NO)(H₂O)₄]²⁺ + 2 H₂O.", "ωB97M-V": 5.8, "PBE0-D3(BJ)": 5.5, "r²SCAN-D4": 4.8, "CCSD(T)": 6.4}, {"member": "n = 2", "note": "[Zn(C₂H₇NO)(H₂O)₄]²⁺ + C₂H₇NO ⇌ [Zn(C₂H₇NO)₂(H₂O)₂]²⁺ + 2 H₂O.", "ωB97M-V": 3.4, "PBE0-D3(BJ)": 3.7, "r²SCAN-D4": 1.9, "CCSD(T)": 3.8}], "agreement": {"margin": 0.5, "all methods": {"on_each_member's_sign": {"agree": 2, "disagree": 0}, "on_each_pair's_order": {"agree": 1, "disagree": 0}}, "PBE0-D3(BJ) against ωB97M-V": {"on_each_member's_sign": {"agree": 2, "disagree": 0}, "on_each_pair's_order": {"agree": 1, "disagree": 0}, "mean_difference": 0.0, "mean_absolute_difference_as_percent_of_the_mean_size": 6.5, "mean_absolute_difference_in_changes_between_members_as_percent_of_their_mean_size": 25.0}, "r²SCAN-D4 against ωB97M-V": {"on_each_member's_sign": {"agree": 2, "disagree": 0}, "on_each_pair's_order": {"agree": 1, "disagree": 0}, "mean_difference": -1.25, "mean_absolute_difference_as_percent_of_the_mean_size": 27.2, "mean_absolute_difference_in_changes_between_members_as_percent_of_their_mean_size": 20.8}, "CCSD(T) against ωB97M-V": {"on_each_member's_sign": {"agree": 2, "disagree": 0}, "on_each_pair's_order": {"agree": 1, "disagree": 0}, "mean_difference": 0.5, "mean_absolute_difference_as_percent_of_the_mean_size": 10.9, "mean_absolute_difference_in_changes_between_members_as_percent_of_their_mean_size": 8.3}}}, {"quantity": "log₁₀ K of binding, with no outer waters", "methods_and_checks": ["Single points in def2-TZVPD and SMD water, with any CCSD(T) in a local approximation (DLPNO) and near its basis limit, on B3LYP-D4's structures and vibrations of the lowest forms that a learned potential proposed, at 25 °C. Each species' form was chosen by ωB97M-V, allowing for outer waters, and so needn't be its lowest without them, or in another method. Against 553 binding constants that were measured, or follow from measured constants, ωB97M-V's values with no outer waters were 9.3 powers of ten off on average (185% of their mean size), with a mean error of +9.3. The other methods' average misses were: PBE0-D3(BJ) 10.0, r²SCAN-D4 10.1, LC-ωPBE-D3(BJ) 10.4, CCSD(T) 9.1 (on 188). Between like-charged cases that differ only in the ion or the ligand, the 2741 changes were off by 121% of their measured mean size, and 93% of the 1754 of a power of ten or more had the right sign. Within one oxidation state, the 2708 changes were off by 120% of their measured mean size, and 93% of the 1736 of a power of ten or more had the right sign. The check of ωB97M-V, whose marks were 2 powers of ten, 50% and 85%, was missed."], "members": [{"member": "n = 1", "note": "[Zn(H₂O)₆]²⁺ + C₂H₇NO ⇌ [Zn(C₂H₇NO)(H₂O)₄]²⁺ + 2 H₂O.", "ωB97M-V": 6.6, "PBE0-D3(BJ)": 7.1, "r²SCAN-D4": 6.3, "LC-ωPBE-D3(BJ)": 8.2, "CCSD(T)": 7.2}, {"member": "n = 2", "note": "[Zn(C₂H₇NO)(H₂O)₄]²⁺ + C₂H₇NO ⇌ [Zn(C₂H₇NO)₂(H₂O)₂]²⁺ + 2 H₂O.", "ωB97M-V": 5.8, "PBE0-D3(BJ)": 6.3, "r²SCAN-D4": 5.5, "LC-ωPBE-D3(BJ)": 7.4, "CCSD(T)": 6.3}], "agreement": {"margin": 0.5, "all methods": {"on_each_member's_sign": {"agree": 2, "disagree": 0}, "on_each_pair's_order": {"agree": 1, "disagree": 0}}, "PBE0-D3(BJ) against ωB97M-V": {"on_each_member's_sign": {"agree": 2, "disagree": 0}, "on_each_pair's_order": {"agree": 1, "disagree": 0}, "mean_difference": 0.5, "mean_absolute_difference_as_percent_of_the_mean_size": 8.1, "mean_absolute_difference_in_changes_between_members_as_percent_of_their_mean_size": 0.0}, "r²SCAN-D4 against ωB97M-V": {"on_each_member's_sign": {"agree": 2, "disagree": 0}, "on_each_pair's_order": {"agree": 1, "disagree": 0}, "mean_difference": -0.3, "mean_absolute_difference_as_percent_of_the_mean_size": 4.8, "mean_absolute_difference_in_changes_between_members_as_percent_of_their_mean_size": 0.0}, "LC-ωPBE-D3(BJ) against ωB97M-V": {"on_each_member's_sign": {"agree": 2, "disagree": 0}, "on_each_pair's_order": {"agree": 1, "disagree": 0}, "mean_difference": 1.6, "mean_absolute_difference_as_percent_of_the_mean_size": 25.8, "mean_absolute_difference_in_changes_between_members_as_percent_of_their_mean_size": 0.0}, "CCSD(T) against ωB97M-V": {"on_each_member's_sign": {"agree": 2, "disagree": 0}, "on_each_pair's_order": {"agree": 1, "disagree": 0}, "mean_difference": 0.55, "mean_absolute_difference_as_percent_of_the_mean_size": 8.9, "mean_absolute_difference_in_changes_between_members_as_percent_of_their_mean_size": 12.5}}}, {"quantity": "the product's shortest bond from the centre to that ligand, in Å", "methods_and_checks": ["B3LYP-D4 in C-PCM water, with no outer waters. Each species' form was chosen by ωB97M-V, allowing for outer waters, and so needn't be its lowest without them, or in another method."], "members": [{"member": "n = 1", "note": "In [Zn(C₂H₇NO)(H₂O)₄]²⁺.", "B3LYP-D4": 2.093}, {"member": "n = 2", "note": "In [Zn(C₂H₇NO)₂(H₂O)₂]²⁺.", "B3LYP-D4": 2.1}]}]}